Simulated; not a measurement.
{"formula": "Ba4Co6F19", "space_group": "C2", "property": "electric field gradients and quadrupole couplings", "method": {"name": "r²SCAN+U (U = 2.3 eV on Co)", "program": "dft", "known_error": "In our tests on 74 crystals, none a known magnet or with a U, 83 quadrupole couplings lay typically 10% from the measured ones, but small ones can be far off, and in four salts with nearly degenerate d orbitals Fe's Mössbauer splittings were mostly 1.6 to 3 times too large."}, "notes": ["The gradients are for atoms at rest. Vzz is the tensor's principal value of largest size. A coupling is the size of eQVzz/h, for the isotope's tabulated quadrupole moment Q (Stone, IAEA, INDC(NDS)-0833, 2021). A site's number counts its element's sites in the structure's order.", "The gradients are those of the magnetic state, whose order, uneven filling of the orbitals or slight distortion can give a site a gradient or an asymmetry that the structure's symmetry forbids. Where it makes a site's atoms differ, the largest is given. An NQR line leaves out the hyperfine field of that order, which would split it.", "The remaining notes are on the crystal's structure and ground state.", "In our tests on five chlorides and bromides, the gap in r²SCAN with a U was up to 1.5 eV too narrow. We have tested no fluoride, whose gap may be several eV too narrow.", "r²SCAN+U can choose the wrong magnetic order, or give one to a crystal that really has none.", "With a U, an order of the d orbitals can distort a crystal far more than it really does."], "caution": "Some of these results are doubtful; see the notes after them.", "values": {"sites": {"Ba1": {"Vzz_1e21_V_per_m2": -5.78, "asymmetry": 0.94, "isotope": "137Ba", "quadrupole_coupling_size_MHz": 33.0, "highest_NQR_line_MHz": 18.7}, "Ba2": {"Vzz_1e21_V_per_m2": -4.44, "asymmetry": 0.99, "isotope": "137Ba", "quadrupole_coupling_size_MHz": 25.3, "highest_NQR_line_MHz": 14.6}, "Co1": {"Vzz_1e21_V_per_m2": -8.13, "asymmetry": 0.98, "isotope": "59Co", "quadrupole_coupling_size_MHz": 82.6, "highest_NQR_line_MHz": 15.9}, "Co2": {"Vzz_1e21_V_per_m2": 8.89, "asymmetry": 0.66, "Vzz_axis": "at 44° to its shortest bond (to F)", "isotope": "59Co", "quadrupole_coupling_size_MHz": 90.3, "highest_NQR_line_MHz": 18.5}, "Co3": {"Vzz_1e21_V_per_m2": -9.01, "asymmetry": 0.35, "Vzz_axis": "towards a neighbouring F", "isotope": "59Co", "quadrupole_coupling_size_MHz": 91.5, "highest_NQR_line_MHz": 19.4}, "Co4": {"Vzz_1e21_V_per_m2": 9.3, "asymmetry": 0.23, "Vzz_axis": "at 61° to its shortest bond (to F)", "isotope": "59Co", "quadrupole_coupling_size_MHz": 94.5, "highest_NQR_line_MHz": 20.1}, "F1": {"Vzz_1e21_V_per_m2": -0.51, "asymmetry": 0.13}, "F2": {"Vzz_1e21_V_per_m2": -5.51, "asymmetry": 0.21}, "F3": {"Vzz_1e21_V_per_m2": -5.55, "asymmetry": 0.22}, "F4": {"Vzz_1e21_V_per_m2": -5.17, "asymmetry": 0.1}, "F5": {"Vzz_1e21_V_per_m2": -4.0, "asymmetry": 0.9}, "F6": {"Vzz_1e21_V_per_m2": -3.95, "asymmetry": 0.63}, "F7": {"Vzz_1e21_V_per_m2": 4.83, "asymmetry": 0.41}, "F8": {"Vzz_1e21_V_per_m2": 4.92, "asymmetry": 0.43}, "F9": {"Vzz_1e21_V_per_m2": 4.88, "asymmetry": 0.95}, "F10": {"Vzz_1e21_V_per_m2": 4.73, "asymmetry": 0.66}, "F11": {"Vzz_1e21_V_per_m2": 4.9, "asymmetry": 0.63}}}, "structure": {"cell": {"a": 13.313, "b": 9.456, "c": 9.352, "beta": 134.47}, "sites": [["Ba", "4c", 0.1666, 0, 0.5], ["Ba", "4c", 0.1667, 0.3332, 0.8343], ["Co", "2a", 0, 0.0038, 0], ["Co", "2a", 0, 0.327, 0], ["Co", "4c", 0.0019, 0.6704, 0.1402], ["Co", "4c", 0.1579, 0.6666, 0.6569], ["F", "2b", 0, 0.1677, 0.5], ["F", "2b", 0, 0.5162, 0.5], ["F", "2b", 0, 0.817, 0.5], ["F", "4c", 0.0003, 0.1661, 0.1484], ["F", "4c", 0.0415, 0.453, 0.2088], ["F", "4c", 0.0468, 0.8844, 0.8754], ["F", "4c", 0.1662, 0.6283, 0.8764], ["F", "4c", 0.1691, 0.7097, 0.4565], ["F", "4c", 0.1758, 0.6591, 0.174], ["F", "4c", 0.2115, 0.3342, 0.171], ["F", "4c", 0.2119, 0.9976, 0.254]], "relaxed_in": "r²SCAN+U (U = 2.3 eV on Co)", "starting_structure": "a calculated one from the Alexandria database"}, "ground_state": {"method": "r²SCAN+U", "program": "dft", "energy_above_hull_meV_per_atom": 48, "magnetic_order": "ferrimagnetic"}, "notes_on_the_results": {"notes": ["By Löwdin's projections, Co2's d orbitals hold 7.20 electrons, and dxy + dx²−y² − (dxz + dyz)/2 − dz² is +0.38, with z along the axis of Vzz; Co3's d orbitals hold 7.54 electrons, and dxy + dx²−y² − (dxz + dyz)/2 − dz² is −0.30, with z along the axis of Vzz; Co4's d orbitals hold 7.19 electrons, and dxy + dx²−y² − (dxz + dyz)/2 − dz² is +0.36, with z along the axis of Vzz. These counts move charge from anions to cations, so they compare only between sites with like neighbours, and to about 0.03 electron. A positive imbalance makes Vzz more positive, but uneven p orbitals, which aren't counted, often outweigh it.", "Where the asymmetry is near 1, Vzz's sign and axis say little.", "The remaining notes are on the crystal's structure and ground state.", "The crystal's relaxation began in space group I23 with 29 atoms in the primitive cell, and didn't keep that symmetry.", "The lowest calculated mixture of competing phases rests on the fitted energy of Co, with which that metal's compounds are usually off by 0.1 eV for each of its atoms, and seldom by over 0.3. Alloys and other metal-rich compounds of Co are left out in r²SCAN+U, and one of them might lower the mixture.", "The electrons with a U may settle in several states, and this is the lowest that a search found in this cell."]}, "run_times": {"this_property": ["r²SCAN+U single point with electric field gradients (29 atoms, 6×6×6 k-mesh, spin-polarised): 4.3 min on 16 vCPUs (AMD EPYC).", "r²SCAN+U single point (29 atoms, 6×6×6 k-mesh, spin-polarised): 5.0 min on 16 vCPUs (AMD EPYC).", "Together these used 2.5 vCPU-hours."]}}